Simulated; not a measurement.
{"material": "amorphous Si₀.₆Sr₀.₄O₀.₉₇N₀.₄₂ on InGaSb₂", "family": "amorphous insulators on silicon, germanium and other cubic channels", "design": {"channel": "InGaSb2", "host": "Si", "guest": "Sr", "share": 0.4, "nitrogen": 0.3}, "what": "one periodic stack of amorphous Si₀.₆Sr₀.₄O₀.₉₇N₀.₄₂ and InGaSb₂(001), with two interfaces", "formula": "Ga24In24Sr31N36O83Sb40Si47", "method": "A stack is periodic, with two abrupt interfaces on InGaSb₂(001), and has no native oxide, interlayer, hydrogen or fixed charge. Both of the channel's faces end in Ga and In. The insulator has just enough extra anions to take the electrons of the faces' cut bonds. The channel is an unstrained, ordered cell of eight atoms, and not a random alloy. The insulator was melted and quenched between the faces by the learned potential PET-MAD, with every mass set to 25 u, under restraints that keep the channel whole, its back bonds free of anions, the anions apart and the film unpolarised. Then r²SCAN relaxed it for up to about eight steps at one k-point, with the channel's inner planes held, and lined up the two sides by the potentials at their atoms. The insulator's edges are medians over 6 cells of the glass alone, which PET-MAD quenched and r²SCAN relaxed. They are from PBE0 with 1/ε∞ of exact exchange, in one snapshot of PET-MAD's zero-point and 300 K vibrations. The channel's edges are HSE06's at r²SCAN's lattice, with the valence edge raised as spin–orbit coupling raises r²SCAN's. The code is our DFT code, but for the channel's lattice and spin–orbit shift and the glass's ε∞, which are VASP's.", "check_against_measurements": {"summary": "This method failed its check, against internal photoemission from one group on 12 channels and photoemission from seven groups on silicon. Between channels, a change in the insulator's conduction edge over the channel's valence edge was 0.68 eV off (root mean square), where 0.5 was allowed and predicting no change gives 0.70. A change of insulator was 0.69 eV off for electrons, against 0.64, and 0.87 for holes, against 0.92. Without silica, both were about twice as far off as predicting no change. Against internal photoemission, the conduction edges of insulators other than silica lay 0.5 eV too low on silicon, on average, and 0.5 eV too high on germanium. Barriers for holes were 0.7 eV too high on average, and Al₂O₃'s and HfO₂'s on silicon 0.9 to 2.3 eV too high. Nine of the alloy channels weren't compared, SiGe among them. The channel's gap, which the barrier for electrons subtracts, is unchecked, as are the density, the permittivity and the bonds.", "properties": {}}, "caveats": ["The potential feels no long-range field, and it sets where the ions near the interface end up, and so the interface's dipole. Melting eight pairs again in r²SCAN moved their mean barriers by up to 0.7 eV, and the standard errors leave that out.", "A stack has a gap if r²SCAN gives it over 0.3 eV at its one k-point. The others are averaged in, and the mean is unsound if they are the majority.", "By our own rule, a cell is partly crystallised if its cations' strongest Bragg peak is over half a perfect crystal's. Glassy ones have 0.15 to 0.4 of it, and some lie between.", "The hybrid's gaps of these glasses can miss those of real films by about 2 eV either way. Silica's is 9.9 eV against a measured 8.9 (Afanas'ev and Stesmans, 2000)."], "caution": "Some of these results are doubtful; see the notes after them.", "this_stack": {"electron_barrier_ev": 3.38, "hole_barrier_ev": 2.326, "r2scan_gap_at_one_k_point_ev": 0.703}, "mean_of_all_stacks": {"electron_barrier_ev": 3.339, "hole_barrier_ev": 2.367, "percent_with_a_gap": 60.0}, "partly_crystallised": false, "strongest_bragg_peak_of_the_cations": 0.094, "mean_atom_of_the_channel_faces": {"bonds_to_insulator_anions": 1.938, "bonds_to_insulator_cations": 0.0, "bonds_along_the_face": 0.0, "share_with_under_four_bonds": 0.125}, "largest_force_left_ev_angstrom": 0.276, "quench_ps": 14.1, "structure_from_learned_potential": {"lattice_angstrom": [[12.697, 0.0, 0.0], [0.0, 12.697, 0.0], [0.0, 0.0, 36.397]], "sites_fractional": [["Ga", 0.9344, 0.9691, 0.4251], ["In", 0.2892, 0.2784, 0.4281], ["Ga", 0.0379, 0.5412, 0.4377], ["In", 0.2257, 0.7344, 0.4228], ["Ga", 0.5309, 0.9918, 0.4323], ["In", 0.7217, 0.2297, 0.4432], ["Ga", 0.5592, 0.5422, 0.4489], ["In", 0.7611, 0.7577, 0.4341], ["Sb", 0.1169, 0.3805, 0.3959], ["Sb", 0.4043, 0.1241, 0.3921], ["Sb", 0.0996, 0.8842, 0.3902], ["Sb", 0.3981, 0.6186, 0.3964], ["Sb", 0.6194, 0.3845, 0.3973], ["Sb", 0.8755, 0.1437, 0.394], ["Sb", 0.6207, 0.8628, 0.3859], ["Sb", 0.8948, 0.628, 0.3923], ["Ga", 0.0056, 0.2555, 0.3492], ["In", 0.2541, 0.0064, 0.3501], ["Ga", 0.998, 0.7508, 0.3466], ["In", 0.2558, 0.501, 0.3507], ["Ga", 0.5068, 0.2606, 0.3489], ["In", 0.7521, 0.0045, 0.3488], ["Ga", 0.4937, 0.743, 0.3478], ["In", 0.7534, 0.5004, 0.3503], ["Sb", 0.1164, 0.125, 0.3052], ["Sb", 0.3836, 0.375, 0.3052], ["Sb", 0.1164, 0.625, 0.3052], ["Sb", 0.3836, 0.875, 0.3052], ["Sb", 0.6164, 0.125, 0.3052], ["Sb", 0.8836, 0.375, 0.3052], ["Sb", 0.6164, 0.625, 0.3052], ["Sb", 0.8836, 0.875, 0.3052], ["Ga", 0.0, 0.0, 0.2616], ["In", 0.25, 0.25, 0.2616], ["Ga", 0.0, 0.5, 0.2616], ["In", 0.25, 0.75, 0.2616], ["Ga", 0.5, 0.0, 0.2616], ["In", 0.75, 0.25, 0.2616], ["Ga", 0.5, 0.5, 0.2616], ["In", 0.75, 0.75, 0.2616], ["Sb", 0.1164, 0.375, 0.218], ["Sb", 0.3836, 0.125, 0.218], ["Sb", 0.1164, 0.875, 0.218], ["Sb", 0.3836, 0.625, 0.218], ["Sb", 0.6164, 0.375, 0.218], ["Sb", 0.8836, 0.125, 0.218], ["Sb", 0.6164, 0.875, 0.218], ["Sb", 0.8836, 0.625, 0.218], ["Ga", 0.0, 0.25, 0.1744], ["In", 0.25, 0.0, 0.1744], ["Ga", 0.0, 0.75, 0.1744], ["In", 0.25, 0.5, 0.1744], ["Ga", 0.5, 0.25, 0.1744], ["In", 0.75, 0.0, 0.1744], ["Ga", 0.5, 0.75, 0.1744], ["In", 0.75, 0.5, 0.1744], ["Sb", 0.1164, 0.125, 0.1308], ["Sb", 0.3836, 0.375, 0.1308], ["Sb", 0.1164, 0.625, 0.1308], ["Sb", 0.3836, 0.875, 0.1308], ["Sb", 0.6164, 0.125, 0.1308], ["Sb", 0.8836, 0.375, 0.1308], ["Sb", 0.6164, 0.625, 0.1308], ["Sb", 0.8836, 0.875, 0.1308], ["Ga", 0.0039, 0.9955, 0.0862], ["In", 0.2491, 0.252, 0.0873], ["Ga", 0.9948, 0.5055, 0.0905], ["In", 0.2533, 0.7446, 0.0861], ["Ga", 0.5001, 0.0002, 0.0887], ["In", 0.7486, 0.2523, 0.0871], ["Ga", 0.5027, 0.4991, 0.0867], ["In", 0.7447, 0.7541, 0.0856], ["Sb", 0.0828, 0.3594, 0.0513], ["Sb", 0.4036, 0.1381, 0.0464], ["Sb", 0.1187, 0.8669, 0.0415], ["Sb", 0.3862, 0.6209, 0.0401], ["Sb", 0.6108, 0.3691, 0.0428], ["Sb", 0.8886, 0.1309, 0.0442], ["Sb", 0.6008, 0.8773, 0.041], ["Sb", 0.8928, 0.6326, 0.0441], ["Ga", 0.9531, 0.279, 0.9958], ["In", 0.2454, 0.0317, 0.0121], ["Ga", 0.0452, 0.7004, 0.9972], ["In", 0.2305, 0.4746, 0.0164], ["Ga", 0.5363, 0.2108, 0.9937], ["In", 0.7414, 0.0174, 0.0064], ["Ga", 0.4442, 0.8015, 0.9971], ["In", 0.7599, 0.4932, 0.0081], ["Sr", 0.5674, 0.9686, 0.7892], ["Si", 0.3068, 0.0062, 0.5566], ["Si", 0.4398, 0.7676, 0.6663], ["O", 0.228, 0.2294, 0.9221], ["N", 0.9655, 0.5525, 0.5468], ["Sr", 0.8233, 0.4757, 0.8645], ["O", 0.7544, 0.6384, 0.896], ["Sr", 0.6837, 0.288, 0.7846], ["O", 0.1862, 0.6242, 0.6686], ["N", 0.4151, 0.731, 0.6234], ["Sr", 0.8127, 0.7595, 0.9466], ["N", 0.0641, 0.2726, 0.8752], ["O", 0.279, 0.556, 0.7314], ["O", 0.0064, 0.4964, 0.8841], ["O", 0.05, 0.1569, 0.5626], ["O", 0.873, 0.4235, 0.6165], ["Si", 0.2956, 0.618, 0.6945], ["N", 0.4631, 0.7808, 0.5106], ["Sr", 0.0381, 0.7386, 0.8715], ["O", 0.8659, 0.3031, 0.9009], ["N", 0.5989, 0.0605, 0.6023], ["Si", 0.7248, 0.6375, 0.5074], ["N", 0.0318, 0.2769, 0.9509], ["O", 0.6901, 0.4663, 0.8122], ["O", 0.7593, 0.1914, 0.5796], ["Sr", 0.7047, 0.7937, 0.8548], ["Si", 0.3531, 0.899, 0.938], ["O", 0.3091, 0.9229, 0.5227], ["N", 0.8776, 0.7707, 0.6311], ["N", 0.4172, 0.7771, 0.9462], ["Si", 0.2291, 0.9631, 0.8733], ["Si", 0.1397, 0.0929, 0.5411], ["O", 0.6577, 0.2412, 0.6419], ["N", 0.9435, 0.0208, 0.8348], ["N", 0.4039, 0.9802, 0.5852], ["Sr", 0.5386, 0.5199, 0.8528], ["Si", 0.767, 0.5774, 0.7133], ["Si", 0.4399, 0.9982, 0.6872], ["Sr", 0.2998, 0.7676, 0.8242], ["O", 0.6115, 0.6584, 0.8096], ["O", 0.0122, 0.7149, 0.9483], ["N", 0.1633, 0.4479, 0.8401], ["O", 0.387, 0.3168, 0.6753], ["Si", 0.8076, 0.9873, 0.6678], ["O", 0.2288, 0.3407, 0.9779], ["O", 0.1809, 0.9905, 0.571], ["Si", 0.6108, 0.6164, 0.6561], ["Sr", 0.832, 0.5949, 0.595], ["Si", 0.9643, 0.8716, 0.6283], ["O", 0.3539, 0.4619, 0.5237], ["N", 0.8011, 0.6965, 0.6982], ["Si", 0.5072, 0.1568, 0.7325], ["O", 0.4569, 0.7911, 0.8753], ["O", 0.6235, 0.8131, 0.9199], ["Si", 0.4334, 0.384, 0.5014], ["Si", 0.9001, 0.5473, 0.5077], ["O", 0.8471, 0.3055, 0.7504], ["O", 0.6418, 0.8717, 0.4813], ["O", 0.3499, 0.9255, 0.9825], ["O", 0.4058, 0.8269, 0.7681], ["O", 0.1726, 0.4977, 0.5461], ["Si", 0.4087, 0.5964, 0.6225], ["O", 0.0181, 0.7247, 0.7438], ["Sr", 0.6275, 0.145, 0.5354], ["Si", 0.9682, 0.2313, 0.9096], ["Sr", 0.04, 0.4783, 0.9471], ["N", 0.7614, 0.5059, 0.5161], ["O", 0.7907, 0.0879, 0.6416], ["Si", 0.1821, 0.2096, 0.881], ["N", 0.9554, 0.1004, 0.9105], ["N", 0.5539, 0.4474, 0.4935], ["O", 0.1207, 0.7127, 0.8057], ["O", 0.3421, 0.9529, 0.7134], ["Sr", 0.5352, 0.6976, 0.7496], ["Sr", 0.94, 0.9613, 0.5304], ["O", 0.9605, 0.9483, 0.5938], ["N", 0.2708, 0.3321, 0.5809], ["O", 0.0288, 0.891, 0.7842], ["O", 0.2706, 0.2582, 0.8525], ["Si", 0.6651, 0.5722, 0.9204], ["N", 0.9236, 0.3209, 0.6821], ["O", 0.4363, 0.9648, 0.4677], ["N", 0.8333, 0.6422, 0.8072], ["N", 0.417, 0.0892, 0.6537], ["Sr", 0.9637, 0.2148, 0.8005], ["O", 0.3843, 0.3604, 0.4616], ["O", 0.378, 0.5611, 0.666], ["O", 0.2058, 0.828, 0.7516], ["O", 0.2139, 0.4322, 0.6433], ["O", 0.1848, 0.0845, 0.8746], ["Si", 0.9255, 0.3765, 0.7238], ["Sr", 0.6478, 0.0011, 0.9216], ["O", 0.2253, 0.4967, 0.9151], ["N", 0.6672, 0.7203, 0.5368], ["O", 0.0236, 0.5001, 0.6601], ["Si", 0.5162, 0.7437, 0.9151], ["O", 0.2922, 0.333, 0.788], ["O", 0.946, 0.8875, 0.8978], ["O", 0.4417, 0.969, 0.9143], ["N", 0.2752, 0.135, 0.5419], ["Si", 0.0952, 0.7861, 0.771], ["O", 0.8493, 0.665, 0.4949], ["Sr", 0.3664, 0.3663, 0.9273], ["N", 0.145, 0.1195, 0.9821], ["Sr", 0.003, 0.6927, 0.6811], ["Si", 0.4672, 0.0769, 0.6087], ["Si", 0.1362, 0.5316, 0.6417], ["O", 0.8528, 0.3781, 0.9819], ["N", 0.7151, 0.8883, 0.6675], ["O", 0.7107, 0.5814, 0.9627], ["O", 0.514, 0.2838, 0.9525], ["O", 0.2952, 0.8016, 0.4677], ["Si", 0.3469, 0.2353, 0.5609], ["O", 0.0391, 0.3963, 0.7431], ["Si", 0.5887, 0.7643, 0.5013], ["N", 0.2261, 0.2079, 0.6499], ["O", 0.2273, 0.6496, 0.87], ["O", 0.6545, 0.0599, 0.454], ["Sr", 0.2817, 0.6456, 0.5079], ["N", 0.5401, 0.6153, 0.9121], ["Sr", 0.766, 0.2173, 0.695], ["N", 0.8326, 0.9079, 0.454], ["Si", 0.8035, 0.0251, 0.8274], ["Sr", 0.2341, 0.3744, 0.7239], ["O", 0.5437, 0.6959, 0.6823], ["N", 0.3467, 0.7453, 0.7003], ["N", 0.3408, 0.9583, 0.8466], ["O", 0.6931, 0.5805, 0.7505], ["O", 0.3818, 0.1612, 0.7169], ["O", 0.676, 0.5316, 0.6817], ["O", 0.649, 0.1287, 0.977], ["Sr", 0.306, 0.1311, 0.7985], ["Si", 0.276, 0.3752, 0.8291], ["N", 0.7226, 0.2872, 0.4968], ["O", 0.8068, 0.9386, 0.9639], ["Sr", 0.0135, 0.9761, 0.9567], ["Si", 0.1604, 0.2365, 0.9624], ["Si", 0.9079, 0.0044, 0.8829], ["Si", 0.7738, 0.7658, 0.6595], ["Si", 0.2423, 0.522, 0.8713], ["O", 0.1462, 0.5956, 0.9886], ["O", 0.6656, 0.4516, 0.9037], ["O", 0.1198, 0.0793, 0.7966], ["N", 0.056, 0.3161, 0.6178], ["N", 0.3388, 0.553, 0.5886], ["Si", 0.6952, 0.1474, 0.6149], ["N", 0.6422, 0.6615, 0.4685], ["O", 0.6464, 0.8561, 0.7394], ["Si", 0.0468, 0.401, 0.8572], ["Si", 0.0881, 0.589, 0.5589], ["O", 0.1016, 0.5936, 0.6048], ["Si", 0.6579, 0.944, 0.7083], ["Sr", 0.2379, 0.6827, 0.9371], ["O", 0.5607, 0.9575, 0.8542], ["Sr", 0.7132, 0.2996, 0.94], ["O", 0.9533, 0.4858, 0.4739], ["O", 0.7557, 0.9268, 0.8035], ["N", 0.5511, 0.0324, 0.7126], ["Si", 0.4495, 0.9249, 0.8706], ["Sr", 0.0097, 0.5493, 0.7846], ["O", 0.8659, 0.4999, 0.7218], ["O", 0.0918, 0.045, 0.5044], ["Si", 0.7282, 0.968, 0.4767], ["O", 0.4809, 0.8888, 0.667], ["Sr", 0.9192, 0.3019, 0.565], ["Sr", 0.2178, 0.7961, 0.5972], ["Sr", 0.5505, 0.3716, 0.6638], ["N", 0.2388, 0.8945, 0.9138], ["O", 0.5382, 0.5504, 0.6276], ["Si", 0.9658, 0.3835, 0.6442], ["Si", 0.1896, 0.314, 0.6234], ["O", 0.4987, 0.1415, 0.7766], ["Si", 0.2863, 0.4582, 0.5638], ["O", 0.9302, 0.9549, 0.665], ["O", 0.4351, 0.2806, 0.5287], ["Sr", 0.5537, 0.8454, 0.5857], ["O", 0.4336, 0.193, 0.5906], ["Sr", 0.0582, 0.1057, 0.6268], ["Si", 0.3469, 0.1983, 0.6699], ["Si", 0.7178, 0.5873, 0.7972], ["O", 0.7626, 0.0205, 0.5144], ["O", 0.5877, 0.2526, 0.7237], ["N", 0.7763, 0.0043, 0.8727], ["O", 0.7681, 0.0227, 0.7104], ["O", 0.0803, 0.832, 0.6398], ["O", 0.6886, 0.6928, 0.6331], ["Si", 0.3237, 0.8396, 0.7342], ["O", 0.9606, 0.3919, 0.8245], ["O", 0.7758, 0.137, 0.8075], ["Si", 0.0587, 0.9828, 0.8155], ["O", 0.1342, 0.9116, 0.8455], ["Si", 0.6792, 0.4072, 0.5026], ["Si", 0.3813, 0.8697, 0.4907], ["O", 0.1353, 0.7011, 0.5462], ["O", 0.1506, 0.6161, 0.4533], ["Sr", 0.8395, 0.8023, 0.7626], ["N", 0.3555, 0.4597, 0.854]]}, "structure_after_r2scan": {"lattice_angstrom": [[12.697, 0.0, 0.0], [0.0, 12.697, 0.0], [0.0, 0.0, 36.397]], "sites_fractional": [["Ga", 0.9518, 0.9649, 0.4321], ["In", 0.2848, 0.2657, 0.4268], ["Ga", 0.0428, 0.5287, 0.4357], ["In", 0.2283, 0.7218, 0.4224], ["Ga", 0.5335, 0.9836, 0.4323], ["In", 0.7269, 0.2145, 0.4426], ["Ga", 0.5537, 0.5263, 0.4468], ["In", 0.7662, 0.7482, 0.4332], ["Sb", 0.1181, 0.3707, 0.3941], ["Sb", 0.407, 0.1172, 0.3923], ["Sb", 0.1061, 0.8775, 0.3919], ["Sb", 0.3995, 0.6103, 0.3943], ["Sb", 0.6251, 0.3741, 0.3971], ["Sb", 0.8829, 0.1318, 0.3954], ["Sb", 0.6233, 0.8554, 0.386], ["Sb", 0.9007, 0.6243, 0.3911], ["Ga", 0.0014, 0.2509, 0.3488], ["In", 0.2529, 0.0037, 0.3505], ["Ga", 0.9996, 0.7525, 0.3464], ["In", 0.2539, 0.4971, 0.35], ["Ga", 0.5053, 0.258, 0.3489], ["In", 0.7522, 0.002, 0.3495], ["Ga", 0.4926, 0.7413, 0.3472], ["In", 0.7542, 0.4998, 0.3507], ["Sb", 0.1164, 0.125, 0.3052], ["Sb", 0.3836, 0.375, 0.3052], ["Sb", 0.1164, 0.625, 0.3052], ["Sb", 0.3836, 0.875, 0.3052], ["Sb", 0.6164, 0.125, 0.3052], ["Sb", 0.8836, 0.375, 0.3052], ["Sb", 0.6164, 0.625, 0.3052], ["Sb", 0.8836, 0.875, 0.3052], ["Ga", 0.0, 0.0, 0.2616], ["In", 0.25, 0.25, 0.2616], ["Ga", 0.0, 0.5, 0.2616], ["In", 0.25, 0.75, 0.2616], ["Ga", 0.5, 0.0, 0.2616], ["In", 0.75, 0.25, 0.2616], ["Ga", 0.5, 0.5, 0.2616], ["In", 0.75, 0.75, 0.2616], ["Sb", 0.1164, 0.375, 0.218], ["Sb", 0.3836, 0.125, 0.218], ["Sb", 0.1164, 0.875, 0.218], ["Sb", 0.3836, 0.625, 0.218], ["Sb", 0.6164, 0.375, 0.218], ["Sb", 0.8836, 0.125, 0.218], ["Sb", 0.6164, 0.875, 0.218], ["Sb", 0.8836, 0.625, 0.218], ["Ga", 0.0, 0.25, 0.1744], ["In", 0.25, 0.0, 0.1744], ["Ga", 0.0, 0.75, 0.1744], ["In", 0.25, 0.5, 0.1744], ["Ga", 0.5, 0.25, 0.1744], ["In", 0.75, 0.0, 0.1744], ["Ga", 0.5, 0.75, 0.1744], ["In", 0.75, 0.5, 0.1744], ["Sb", 0.1164, 0.125, 0.1308], ["Sb", 0.3836, 0.375, 0.1308], ["Sb", 0.1164, 0.625, 0.1308], ["Sb", 0.3836, 0.875, 0.1308], ["Sb", 0.6164, 0.125, 0.1308], ["Sb", 0.8836, 0.375, 0.1308], ["Sb", 0.6164, 0.625, 0.1308], ["Sb", 0.8836, 0.875, 0.1308], ["Ga", 0.0024, 0.9969, 0.0861], ["In", 0.2466, 0.2546, 0.0867], ["Ga", 0.994, 0.5047, 0.0899], ["In", 0.2532, 0.7455, 0.0861], ["Ga", 0.4984, 0.001, 0.0878], ["In", 0.7464, 0.2547, 0.0865], ["Ga", 0.4997, 0.5022, 0.0857], ["In", 0.7404, 0.7575, 0.0847], ["Sb", 0.0808, 0.3591, 0.0489], ["Sb", 0.3997, 0.1404, 0.046], ["Sb", 0.1198, 0.8714, 0.0428], ["Sb", 0.3817, 0.6234, 0.0375], ["Sb", 0.6097, 0.3738, 0.0418], ["Sb", 0.8839, 0.1302, 0.0434], ["Sb", 0.595, 0.8781, 0.0386], ["Sb", 0.8896, 0.633, 0.0446], ["Ga", 0.9468, 0.2759, 0.9933], ["In", 0.2413, 0.0357, 0.0104], ["Ga", 0.0397, 0.7088, 0.9994], ["In", 0.2208, 0.4834, 0.0124], ["Ga", 0.5286, 0.2189, 0.9932], ["In", 0.7338, 0.0214, 0.0034], ["Ga", 0.4329, 0.8041, 0.994], ["In", 0.7595, 0.4974, 0.0059], ["Sr", 0.5466, 0.9556, 0.7845], ["Si", 0.2886, 0.986, 0.5511], ["Si", 0.4232, 0.7521, 0.6631], ["O", 0.2199, 0.2262, 0.9191], ["N", 0.9557, 0.5455, 0.5413], ["Sr", 0.8116, 0.4678, 0.8622], ["O", 0.748, 0.6413, 0.8931], ["Sr", 0.6666, 0.2887, 0.7804], ["O", 0.1694, 0.6108, 0.6617], ["N", 0.4001, 0.7132, 0.6204], ["Sr", 0.8099, 0.7701, 0.9421], ["N", 0.0555, 0.2724, 0.8728], ["O", 0.245, 0.5439, 0.7263], ["O", 0.9936, 0.4922, 0.8806], ["O", 0.037, 0.1401, 0.5559], ["O", 0.8571, 0.41, 0.6091], ["Si", 0.2733, 0.6048, 0.69], ["N", 0.4715, 0.779, 0.514], ["Sr", 0.994, 0.7253, 0.8533], ["O", 0.854, 0.2933, 0.8989], ["N", 0.5783, 0.0419, 0.5976], ["Si", 0.7204, 0.618, 0.5024], ["N", 0.0205, 0.2685, 0.9477], ["O", 0.6809, 0.4706, 0.8112], ["O", 0.7341, 0.18, 0.5767], ["Sr", 0.696, 0.8032, 0.8528], ["Si", 0.3419, 0.9034, 0.9349], ["O", 0.2982, 0.9029, 0.5171], ["N", 0.8594, 0.7561, 0.6262], ["N", 0.4015, 0.7787, 0.9435], ["Si", 0.2169, 0.9632, 0.8692], ["Si", 0.1204, 0.0708, 0.5338], ["O", 0.6329, 0.219, 0.6398], ["N", 0.9275, 0.0181, 0.8292], ["N", 0.3807, 0.9599, 0.5819], ["Sr", 0.5287, 0.5342, 0.8513], ["Si", 0.7539, 0.5692, 0.7102], ["Si", 0.4237, 0.9845, 0.6824], ["Sr", 0.2797, 0.7638, 0.8192], ["O", 0.6119, 0.6659, 0.8071], ["O", 0.008, 0.7578, 0.9541], ["N", 0.1502, 0.4477, 0.836], ["O", 0.3703, 0.3025, 0.6692], ["Si", 0.7885, 0.9716, 0.6629], ["O", 0.2103, 0.3478, 0.9726], ["O", 0.1606, 0.9667, 0.563], ["Si", 0.5939, 0.6013, 0.654], ["Sr", 0.8148, 0.5831, 0.5882], ["Si", 0.948, 0.8556, 0.6251], ["O", 0.3488, 0.4488, 0.5216], ["N", 0.784, 0.6875, 0.6941], ["Si", 0.4884, 0.1445, 0.7282], ["O", 0.4437, 0.7856, 0.8732], ["O", 0.6095, 0.8194, 0.9178], ["Si", 0.4246, 0.3701, 0.4982], ["Si", 0.8954, 0.5305, 0.5018], ["O", 0.8259, 0.3012, 0.7449], ["O", 0.6497, 0.8538, 0.4792], ["O", 0.345, 0.9327, 0.9794], ["O", 0.3893, 0.813, 0.7632], ["O", 0.1638, 0.4868, 0.5406], ["Si", 0.3925, 0.579, 0.6202], ["O", 0.9995, 0.7232, 0.7372], ["Sr", 0.6183, 0.1187, 0.531], ["Si", 0.9587, 0.2231, 0.9057], ["Sr", 0.0415, 0.4664, 0.9424], ["N", 0.7582, 0.4874, 0.5102], ["O", 0.7703, 0.0718, 0.6369], ["Si", 0.1753, 0.2123, 0.8774], ["N", 0.9519, 0.0913, 0.9046], ["N", 0.5483, 0.4282, 0.4918], ["O", 0.1056, 0.7027, 0.7981], ["O", 0.3262, 0.9406, 0.7086], ["Sr", 0.5255, 0.6868, 0.7474], ["Sr", 0.9387, 0.9092, 0.5272], ["O", 0.9487, 0.9318, 0.5905], ["N", 0.2537, 0.3146, 0.5754], ["O", 0.014, 0.8824, 0.7815], ["O", 0.2647, 0.2666, 0.8505], ["Si", 0.6612, 0.5766, 0.9189], ["N", 0.9001, 0.3113, 0.676], ["O", 0.4439, 0.9575, 0.4693], ["N", 0.8336, 0.6419, 0.8057], ["N", 0.3994, 0.0738, 0.6488], ["Sr", 0.9483, 0.2126, 0.7929], ["O", 0.3779, 0.3599, 0.4572], ["O", 0.3597, 0.5447, 0.6638], ["O", 0.1891, 0.8244, 0.7466], ["O", 0.1965, 0.4144, 0.6384], ["O", 0.1826, 0.0885, 0.868], ["Si", 0.9068, 0.3664, 0.7175], ["Sr", 0.6355, 0.0078, 0.9178], ["O", 0.2164, 0.5024, 0.9103], ["N", 0.6726, 0.6992, 0.5343], ["O", 0.0074, 0.4841, 0.6539], ["Si", 0.5049, 0.7456, 0.9135], ["O", 0.2778, 0.3312, 0.784], ["O", 0.9175, 0.8769, 0.8896], ["O", 0.4304, 0.9683, 0.9098], ["N", 0.2561, 0.114, 0.5359], ["Si", 0.0788, 0.7804, 0.7645], ["O", 0.8429, 0.6466, 0.4873], ["Sr", 0.3559, 0.371, 0.9235], ["N", 0.1391, 0.1201, 0.9804], ["Sr", 0.9832, 0.6724, 0.6762], ["Si", 0.4462, 0.059, 0.6035], ["Si", 0.1205, 0.515, 0.6358], ["O", 0.8482, 0.3774, 0.9808], ["N", 0.6949, 0.8739, 0.6625], ["O", 0.7124, 0.5858, 0.9606], ["O", 0.5014, 0.2926, 0.9527], ["O", 0.3218, 0.7781, 0.4636], ["Si", 0.327, 0.2159, 0.5545], ["O", 0.0213, 0.3777, 0.7375], ["Si", 0.5924, 0.7515, 0.5007], ["N", 0.2089, 0.1926, 0.6449], ["O", 0.2005, 0.6529, 0.8648], ["O", 0.6596, 0.0456, 0.4546], ["Sr", 0.2822, 0.6362, 0.5086], ["N", 0.5351, 0.6184, 0.9126], ["Sr", 0.7475, 0.2009, 0.6914], ["N", 0.8407, 0.8956, 0.4542], ["Si", 0.7874, 0.0278, 0.822], ["Sr", 0.2177, 0.3584, 0.7179], ["O", 0.5263, 0.6812, 0.68], ["N", 0.3265, 0.7312, 0.6961], ["N", 0.3278, 0.9496, 0.8428], ["O", 0.6898, 0.5764, 0.7494], ["O", 0.3644, 0.1496, 0.7117], ["O", 0.6587, 0.5196, 0.6811], ["O", 0.6392, 0.1357, 0.9764], ["Sr", 0.2902, 0.1293, 0.7967], ["Si", 0.2654, 0.3802, 0.8245], ["N", 0.7184, 0.268, 0.4963], ["O", 0.7948, 0.9479, 0.9594], ["Sr", 0.0198, 0.9662, 0.9491], ["Si", 0.1511, 0.2351, 0.959], ["Si", 0.892, 0.0014, 0.8772], ["Si", 0.7557, 0.752, 0.6547], ["Si", 0.2274, 0.527, 0.8661], ["O", 0.1303, 0.5994, 0.9847], ["O", 0.6589, 0.4551, 0.9028], ["O", 0.1055, 0.0742, 0.7914], ["N", 0.0382, 0.2987, 0.6125], ["N", 0.3221, 0.5369, 0.586], ["Si", 0.6723, 0.1301, 0.6113], ["N", 0.6342, 0.6473, 0.4658], ["O", 0.6288, 0.8445, 0.7351], ["Si", 0.0352, 0.3981, 0.8532], ["Si", 0.0783, 0.5774, 0.5536], ["O", 0.0868, 0.5784, 0.5992], ["Si", 0.639, 0.9308, 0.7034], ["Sr", 0.2075, 0.697, 0.9302], ["O", 0.5476, 0.9501, 0.8497], ["Sr", 0.7047, 0.3045, 0.9391], ["O", 0.9519, 0.4684, 0.4689], ["O", 0.739, 0.928, 0.7987], ["N", 0.5337, 0.0206, 0.7082], ["Si", 0.4372, 0.9182, 0.8667], ["Sr", 0.0006, 0.5361, 0.777], ["O", 0.8561, 0.4938, 0.717], ["O", 0.0692, 0.0191, 0.4977], ["Si", 0.7343, 0.9525, 0.4764], ["O", 0.4647, 0.8732, 0.6633], ["Sr", 0.8963, 0.2765, 0.5597], ["Sr", 0.2044, 0.7793, 0.597], ["Sr", 0.5353, 0.3562, 0.6609], ["N", 0.2248, 0.9049, 0.9121], ["O", 0.5215, 0.5333, 0.6258], ["Si", 0.9474, 0.3688, 0.6376], ["Si", 0.1717, 0.2971, 0.6178], ["O", 0.477, 0.1281, 0.7722], ["Si", 0.2737, 0.442, 0.56], ["O", 0.9109, 0.9386, 0.6611], ["O", 0.4147, 0.2612, 0.5223], ["Sr", 0.5375, 0.8311, 0.5836], ["O", 0.4128, 0.1731, 0.5843], ["Sr", 0.0463, 0.0868, 0.6198], ["Si", 0.3301, 0.1836, 0.6645], ["Si", 0.7154, 0.5896, 0.7959], ["O", 0.7657, 0.9987, 0.5152], ["O", 0.569, 0.2414, 0.7206], ["N", 0.7605, 0.0127, 0.8676], ["O", 0.7509, 0.007, 0.7059], ["O", 0.0629, 0.8155, 0.6376], ["O", 0.671, 0.6752, 0.6298], ["Si", 0.3072, 0.8277, 0.7292], ["O", 0.9485, 0.3861, 0.8207], ["O", 0.7635, 0.1395, 0.8014], ["Si", 0.0439, 0.9793, 0.8112], ["O", 0.1188, 0.9124, 0.8425], ["Si", 0.6736, 0.3882, 0.4998], ["Si", 0.3886, 0.8572, 0.4897], ["O", 0.1269, 0.6908, 0.5426], ["O", 0.1504, 0.6075, 0.4534], ["Sr", 0.823, 0.8018, 0.7571], ["N", 0.3429, 0.4716, 0.8475]]}, "definitions": "The barrier for holes is the channel's valence edge less the insulator's, and that for electrons is the insulator's conduction edge less the channel's. By our own rule, the glass's valence edge passes over one filled level for every 20 anions, which in oxides usually puts it 0.2 to 0.7 eV under the highest, and with nitrogen can put it further. Its conduction edge passes over up to as many empty levels that are spread over fewer than ten atoms.", "notes_on_the_results": {"caveats": ["The channel has next to no gap in this calculation, and any that the real one has would lower the barrier for electrons."]}, "run_times": ["r²SCAN and HSE06 on the channel's crystal in our DFT code (8 atoms): 296 s on 16 vCPUs (Intel Xeon).", "melt, quench and vibrations of the glass with PET-MAD, 6 runs (115 atoms): 3,086 to 3,284 s each on 4 vCPUs (AMD EPYC).", "r²SCAN relaxation of the glass in our DFT code, 6 runs (115 atoms): 226 to 850 s each on 16 vCPUs (AMD EPYC, Intel Xeon).", "levels of the glass in our DFT code, once with HSE06 and twice with dielectric-dependent PBE0, 6 runs (115 atoms): 249 to 459 s each on 16 vCPUs (AMD EPYC, Intel Xeon).", "melt and quench of the insulator on the channel with PET-MAD, 10 runs (285 atoms): 802 to 4,012 s each on 16 vCPUs (AMD EPYC, Intel Xeon).", "r²SCAN relaxation of the stack in our DFT code, 10 runs (285 atoms): 461 to 1,709 s each on 16 vCPUs (AMD EPYC, Intel Xeon)."]}